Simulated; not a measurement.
{"formula": "K4BaV2S8", "space_group": "Ibam", "property": "electric field gradients and quadrupole couplings", "method": {"name": "r²SCAN+rVV10", "program": "dft", "known_error": "In our tests on 74 crystals, 83 quadrupole couplings of various elements lay typically 10% from the measured ones, and within 25% four times in five, though small ones can be far off."}, "notes": ["The gradients are for atoms at rest. Vzz is the tensor's principal value of largest size. A coupling is the size of eQVzz/h, for the isotope's tabulated quadrupole moment Q (Stone, IAEA, INDC(NDS)-0833, 2021). A site's number counts its element's sites in the structure's order.", "The remaining notes are on the crystal's structure and ground state.", "The gap in r²SCAN+rVV10 is typically 20 to 30% too narrow, by our tests."], "caution": "Some of these results are doubtful; see the notes after them.", "values": {"sites": {"K1": {"Vzz_1e21_V_per_m2": -1.33, "asymmetry": 0.71, "isotope": "39K", "quadrupole_coupling_size_MHz": 1.94, "highest_NQR_line_MHz": 1.05}, "K2": {"Vzz_1e21_V_per_m2": 1.26, "asymmetry": 0.61, "isotope": "39K", "quadrupole_coupling_size_MHz": 1.84, "highest_NQR_line_MHz": 0.973}, "Ba": {"Vzz_1e21_V_per_m2": 3.31, "asymmetry": 0.72, "isotope": "137Ba", "quadrupole_coupling_size_MHz": 18.9, "highest_NQR_line_MHz": 10.2}, "V": {"Vzz_1e21_V_per_m2": 1.18, "asymmetry": 0.95, "Vzz_axis": "towards a neighbouring S", "isotope": "51V", "quadrupole_coupling_size_MHz": 1.48, "highest_NQR_line_MHz": 0.286}, "S1": {"Vzz_1e21_V_per_m2": 1.31, "asymmetry": 0.5, "isotope": "33S", "quadrupole_coupling_size_MHz": 2.21, "highest_NQR_line_MHz": 1.15}, "S2": {"Vzz_1e21_V_per_m2": -0.84, "asymmetry": 0.53, "isotope": "33S", "quadrupole_coupling_size_MHz": 1.41, "highest_NQR_line_MHz": 0.734}, "S3": {"Vzz_1e21_V_per_m2": -1.24, "asymmetry": 0.69, "isotope": "33S", "quadrupole_coupling_size_MHz": 2.09, "highest_NQR_line_MHz": 1.12}}}, "structure": {"cell": {"a": 8.92, "b": 18.244, "c": 9.875}, "sites": [["K", "8g", 0, 0.2497, 0.25], ["K", "8j", 0.1261, 0.4245, 0], ["Ba", "4a", 0, 0, 0.25], ["V", "8j", 0.21, 0.135, 0], ["S", "8j", 0.025, 0.8919, 0], ["S", "8j", 0.2329, 0.2512, 0], ["S", "16k", 0.1899, 0.4113, 0.3224]], "relaxed_in": "r²SCAN+rVV10", "starting_structure": "a measured one from the Crystallography Open Database"}, "ground_state": {"method": "r²SCAN+rVV10", "program": "dft", "energy_above_hull_meV_per_atom": 0, "magnetic_order": "none"}, "notes_on_the_results": {"notes": ["By Löwdin's projections, V's d orbitals hold 3.74 electrons, and dxy + dx²−y² − (dxz + dyz)/2 − dz² is +0.05, with z along the axis of Vzz. These counts move charge from anions to cations, so they compare only between sites with like neighbours, and to about 0.03 electron. A positive imbalance makes Vzz more positive, but uneven p orbitals, which aren't counted, often outweigh it.", "Where the asymmetry is near 1, Vzz's sign and axis say little."]}, "run_times": {"this_property": ["r²SCAN+rVV10 single point with electric field gradients (30 atoms, 48 k-points): 26 s on 16 vCPUs (AMD EPYC).", "r²SCAN+rVV10 single point (30 atoms, 48 k-points): 38 s on 16 vCPUs (AMD EPYC).", "Together these used 17 vCPU-minutes."]}}